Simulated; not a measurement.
{"title": "The resistivity that dilute Zn adds to CoSi2", "method": "Plane-wave PAW DFT in our DFT code, at 570 eV with a Fermi–Dirac smearing of 0.1 eV. In a small cell of 81 sites, r²SCAN relaxed each defect from one or more shaken starts with no symmetry, and the lowest end was searched for lower electronic and magnetic states in each functional but LAK, which is run without spin, and only where r²SCAN finds no moment. A moment that gains under 0.01 eV is dropped. That form, and up to two within 0.2 eV of it, were then relaxed with their symmetry held in a large cell of 192 sites at the crystal's own lattice, which chose between them. The resistivity is that of a lone defect in the infinite metal, to all orders in the large cell's self-consistent potential (on 4×4×4 k-points), and is averaged over its equivalent sites and orientations. One at.% is one defect for each 100 of the crystal's atoms. Between the sites, a separate search in that small cell began from the host's own relaxed interstitials, with the guest in the place of a neighbouring host atom. Up to five of its lowest new ends were further starts, and were ranked in the large cell too. One is taken if it's lower by about 0.02 eV or more. PBEsol, RPBE and LAK take the same structure, scaled to their own volume of the crystal. It's the cold, dilute limit, with no phonons, clusters or Kondo effect, and with no spin–orbit coupling unless that is named.", "our tests": "In our r²SCAN tests on about ten symmetric defects in six good metals, a denser mesh or a smearing of 0.04 eV changed the resistivity by at most 2%, and a cell of half the size by at most 4% (or 5% for one very weak scatterer). On 28 impurities' places, about twice as many fresh starts of the same kinds found nothing lower by more than about 0.01 eV, but other kinds of start often did. The functionals' spread is no bound on the error. Every guest between the sites also had a separate search, which began with it in a host atom's place. That found a lower form for about one in twelve, all in compounds, and their records give that form or tell of it. About half of all the guests between the sites also had a wider search in VASP, which led to a form lower than ours for about 4% of them, so some of the rest probably have one too. Where H, B, C, N, O, F, P, S, Cl or Ar stands for a host atom, it was also searched from farther off that site. That found a lower form or pair at about one site in five, as their records say. Other guests had that search only in a few roomy hosts. About 600 of the searched sites also had a wider search in VASP, which led to a still lower form or pair at about 4% of them, so some of the rest probably have one too.", "lab check": "This method passed its lab check on elemental metals. The main method differed from the measured residual resistivities of 67 solutes and vacancies, in 12 elemental metals, by 30% on average, where our limit for passing is 35%. The 6 vacancies were off by a factor of 1.6 on average (5 too high), and the 12 solutes in cobalt by a factor of 1.6 on average (11 too low). The worst was a magnetic solute, too low by a factor of 4.9 in r²SCAN, but within a quarter in three other functionals. The main method differed from 6 less certain values, among them Ru's only two, by a factor of 2.3 on average. We found no measurement for Rh, Ir or a compound.", "host": {"formula": "CoSi2", "structure": "fluorite", "space group": "Fm-3m (225)", "a, b and c in r²SCAN, Å": [5.316, 5.316, 5.316]}, "defects": [{"defect": "Zn as an extra atom that has pushed Co off its site", "the added resistivity in the dilute limit, in µΩ·cm per at.%, as a mean over directions": {"r²SCAN": 13.1, "PBEsol": 13.2, "RPBE": 13.7, "LAK": 13.4}, "the methods' range, as % of their mean": 4, "that resistivity from the small cell, in r²SCAN": {"relaxed": 13.7}, "the relaxed defect, in r²SCAN": {"nearest atoms' distances from it, Å (and those of their sites in the perfect crystal)": ["4 Si at 2.44 (2.30)", "1 Co at 2.49 (0.01)", "4 Si at 2.51 (2.31)"], "largest move of a host atom, Å": 2.48, "its distance from the nearest site, which is Co's, Å": 0.01, "host atoms that moved over 1 Å": ["Co by 2.48 Å, to 2.20 Å from the nearest site, which is Si's"], "swelling of the crystal at a fixed number of sites, Å³, from the stress": 10.8, "Bader charge, e": -0.34, "host atoms' median Bader charges, e": {"Co": -1.17, "Si": 0.58}}, "search": {"starts": 2, "of which ended in this form": 1, "next lowest ends, in r²SCAN": [{"eV higher, in the large cell": 0.27, "nearest atoms": {"Si": 8, "Co": 6}, "shortest distance, Å": 2.48}]}, "doubts": ["Some of these results are doubtful; see the notes after them."], "notes_on_the_results": {"doubts": ["A host atom has moved 2.48 Å from its site, so the method is less reliable for it.", "In r²SCAN the pair of the guest and the pushed atom is hardly bound, if at all, as its energy is +0.13 eV against two separate defects, Zn on the Co site and an extra Co atom."]}}, {"defect": "Zn on the Co site", "the added resistivity in the dilute limit, in µΩ·cm per at.%, as a mean over directions": {"r²SCAN": 2.72, "PBEsol": 2.63, "RPBE": 2.83, "LAK": 3.0}, "the methods' range, as % of their mean": 13, "that resistivity from the small cell, in r²SCAN": {"relaxed": 2.79, "with the host's atoms left on their sites": 4.67}, "the relaxed defect, in r²SCAN": {"nearest atoms' distances from it, Å (and those of their sites in the perfect crystal)": ["8 Si at 2.44 (2.30)"], "largest move of a host atom, Å": 0.14, "swelling of the crystal at a fixed number of sites, Å³, from the stress": 7.2, "Bader charge, e": -0.5, "host atoms' median Bader charges, e": {"Co": -1.16, "Si": 0.58}}, "search": {"starts": 1}}, {"defect": "Zn on the Si site", "the added resistivity in the dilute limit, in µΩ·cm per at.%, as a mean over directions": {"r²SCAN": 7.0, "PBEsol": 6.41, "RPBE": 6.64, "LAK": 7.56}, "the methods' range, as % of their mean": 17, "that resistivity from the small cell, in r²SCAN": {"relaxed": 7.04, "with the host's atoms left on their sites": 9.59}, "the relaxed defect, in r²SCAN": {"nearest atoms' distances from it, Å (and those of their sites in the perfect crystal)": ["4 Co at 2.37 (2.30)", "6 Si at 2.67 (2.66)"], "largest move of a host atom, Å": 0.07, "swelling of the crystal at a fixed number of sites, Å³, from the stress": 3.4, "Bader charge, e": 0.36, "host atoms' median Bader charges, e": {"Co": -1.16, "Si": 0.58}}, "search": {"starts": 1}}], "where it sits": {"about": "Each place's energy over the lowest one's, in eV, with any host atom that it replaces returned to the crystal. Vibrations are left out, and this doesn't say how much dissolves. The energies depend on the host's chemical potentials, and are given at the two outer bounds, where one of its own point defects costs nothing. A compound that forms a second phase first can stop an eV or more short of either. A functional is left out if those defects lack it, or if in it they would form by themselves. A place that is lowest at both bounds is lowest at any composition, and otherwise these don't settle it.", "at the bound that is rich in Co": {"as an extra atom that has pushed Co off its site": {"r²SCAN": 0.48, "PBEsol": 0.37, "RPBE": 0.67}, "on the Co site": {"r²SCAN": 0.35, "PBEsol": 0.27, "RPBE": 0.61}, "on the Si site": {"r²SCAN": 0.0, "PBEsol": 0.0, "RPBE": 0.0}}, "at the bound that is rich in Si": {"as an extra atom that has pushed Co off its site": {"r²SCAN": 1.07, "PBEsol": 0.96, "RPBE": 0.96}, "on the Co site": {"r²SCAN": 0.0, "PBEsol": 0.0, "RPBE": 0.0}, "on the Si site": {"r²SCAN": 1.06, "PBEsol": 1.02, "RPBE": 0.75}}, "halfway between those": {"as an extra atom that has pushed Co off its site": {"r²SCAN": 0.6, "PBEsol": 0.53, "RPBE": 0.51}, "on the Co site": {"r²SCAN": 0.0, "PBEsol": 0.0, "RPBE": 0.0}, "on the Si site": {"r²SCAN": 0.35, "PBEsol": 0.38, "RPBE": 0.07}}}, "series": ["The resistivity of Zn between the sites in conductors for wiring", "The resistivity of foreign atoms between the sites of CoSi2", "The resistivity of Zn in place of an atom in conductors for wiring", "The resistivity of foreign atoms on the Co site of CoSi2", "The resistivity of foreign atoms on the Si site of CoSi2"], "structures, in r²SCAN": {"crystal": {"primitive vectors, Å": [[0.0, 2.658, 2.658], [2.658, 0.0, 2.658], [2.658, 2.658, 0.0]], "atoms, Å": ["Co 0 0 0", "Si 1.329 1.329 1.329", "Si 3.987 3.987 3.987"], "supercell, in primitive vectors": [[4, 0, 0], [0, 4, 0], [0, 0, 4]]}, "Zn as an extra atom that has pushed Co off its site": {"place in the crystal, Å": [2.658, 2.658, -0.006], "nearest atoms, from there": ["Zn 0 0 0", "Si -1.413 1.413 -1.392", "Si 1.413 -1.413 -1.392", "Si -1.413 -1.413 -1.392", "Si 1.413 1.413 -1.392", "Co 0 0 2.487", "Si -1.484 -1.484 1.385", "Si 1.484 1.484 1.385", "Si -1.484 1.484 1.385", "Si 1.484 -1.484 1.385", "Co 0 -2.594 2.675", "Co 2.594 0 2.675", "Co -2.594 0 2.675", "Co 0 2.594 2.675", "Co -2.653 0 -2.649", "Co 0 2.653 -2.649", "Co 0 -2.653 -2.649", "Co 2.653 0 -2.649", "Co -2.681 -2.681 -0.01", "Co 2.681 2.681 -0.01", "Co -2.681 2.681 -0.01", "Co 2.681 -2.681 -0.01", "Si 1.331 -1.331 -4.003", "Si -1.331 1.331 -4.003", "Si -1.331 -1.331 -4.003", "Si 1.331 1.331 -4.003"]}, "Zn on the Co site": {"place in the crystal, Å": [0.0, 0.0, 0.0], "nearest atoms, from there": ["Zn 0 0 0", "Si 1.407 1.407 1.407", "Si -1.407 -1.407 1.407", "Si -1.407 1.407 -1.407", "Si -1.407 1.407 1.407", "Si 1.407 -1.407 -1.407", "Si 1.407 -1.407 1.407", "Si 1.407 1.407 -1.407", "Si -1.407 -1.407 -1.407", "Co 2.658 2.658 0", "Co -2.658 -2.658 0", "Co 2.658 0 2.658", "Co 0 -2.658 2.658", "Co -2.658 0 -2.658", "Co 0 2.658 -2.658", "Co 0 2.658 2.658", "Co -2.658 0 2.658", "Co -2.658 2.658 0", "Co 0 -2.658 -2.658", "Co 2.658 0 -2.658", "Co 2.658 -2.658 0"]}, "Zn on the Si site": {"place in the crystal, Å": [1.329, 1.329, 1.329], "nearest atoms, from there": ["Zn 0 0 0", "Co -1.369 -1.369 -1.369", "Co 1.369 1.369 -1.369", "Co 1.369 -1.369 1.369", "Co -1.369 1.369 1.369", "Si 0 0 2.671", "Si 0 2.671 0", "Si -2.671 0 0", "Si 2.671 0 0", "Si 0 -2.671 0", "Si 0 0 -2.671", "Si 2.665 2.665 0.005", "Si -2.665 -2.665 0.005", "Si 2.665 0.005 2.665", "Si -0.005 -2.665 2.665", "Si -2.665 0.005 -2.665", "Si -0.005 2.665 -2.665", "Si 0.005 2.665 2.665", "Si -2.665 -0.005 2.665", "Si -2.665 2.665 -0.005", "Si 0.005 -2.665 -2.665", "Si 2.665 -0.005 -2.665", "Si 2.665 -2.665 -0.005"]}}, "run_times": ["r²SCAN relaxation of the perfect crystal in our DFT code (3 atoms): 4 s on 8 vCPUs (AMD EPYC).", "r²SCAN relaxations from several starts, without symmetry, in our DFT code, 4 runs (81 to 82 atoms): 524 to 845 s each on 16 vCPUs (AMD EPYC, AMD EPYC 9755, Intel Xeon 6975P-C).", "r²SCAN relaxation in our DFT code, 4 runs (192 to 193 atoms): 68 to 283 s each on 16 vCPUs (AMD EPYC 9755, Intel Xeon, Intel Xeon 6975P-C).", "r²SCAN search for lower electronic states in our DFT code, 3 runs (81 to 82 atoms): 302 to 603 s each on 16 vCPUs (AMD EPYC 9755, Intel Xeon).", "PBEsol stresses of the perfect crystal, for its volume, in our DFT code (3 atoms): 7 s on 8 vCPUs (AMD EPYC).", "PBEsol search for lower electronic states in our DFT code, 3 runs (81 to 82 atoms): 79 to 210 s each on 16 vCPUs (AMD EPYC 9755, AMD EPYC 9R45, Intel Xeon 6975P-C).", "RPBE stresses of the perfect crystal, for its volume, in our DFT code (3 atoms): 8 s on 8 vCPUs (AMD EPYC).", "RPBE search for lower electronic states in our DFT code, 3 runs (81 to 82 atoms): 158 to 560 s each on 16 vCPUs (AMD EPYC 9755, Intel Xeon).", "r²SCAN residual resistivity in our DFT code, 8 runs (81 to 193 atoms): 73 to 551 s each on 16 vCPUs (AMD EPYC 9755, Intel Xeon, Intel Xeon 6975P-C, Intel Xeon Platinum 8488C).", "PBEsol residual resistivity in our DFT code, 3 runs (192 to 193 atoms): 115 to 356 s each on 16 vCPUs (AMD EPYC, Intel Xeon 6975P-C).", "RPBE residual resistivity in our DFT code, 3 runs (192 to 193 atoms): 248 to 414 s each on 16 vCPUs (AMD EPYC 9755, Intel Xeon).", "LAK stresses of the perfect crystal, for its volume, in our DFT code (3 atoms): 12 s on 8 vCPUs (AMD EPYC).", "LAK residual resistivity in our DFT code, 3 runs (192 to 193 atoms): 438 to 586 s each on 16 vCPUs (AMD EPYC 9755, Intel Xeon).", "r²SCAN single point on the perfect supercell in our DFT code, 2 runs (81 to 192 atoms): 10 to 18 s each on 16 vCPUs (AMD EPYC).", "PBEsol single point on the perfect supercell in our DFT code (192 atoms): 19 s on 16 vCPUs (AMD EPYC).", "RPBE single point on the perfect supercell in our DFT code (192 atoms): 17 s on 16 vCPUs (AMD EPYC).", "r²SCAN stresses of the perfect crystal, for its volume, in our DFT code (3 atoms): 13 s on 8 vCPUs (AMD EPYC)."]}